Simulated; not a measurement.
{"formula": "SiSe2", "space_group": "Ibam", "property": "Seebeck coefficient against doping and temperature", "of": {"carriers": "electrons"}, "method": {"name": "Boltzmann equation at a constant relaxation time, on r²SCAN's bands with spin–orbit coupling and without rVV10", "program": "The DFT code and BoltzTraP2 26.3.1", "known_error": "In our only tests with gaps over 1 eV in r²SCAN, on three oxides and TiCoSb, whose gaps reach 2.2 eV, it fell short of all 14 measured coefficients, typically by a third."}, "notes": ["BoltzTraP2 interpolated the bands from 182 k-points that symmetry leaves distinct, and misses further points near the edges by about 1 meV.", "Each mass is that of one parabolic band with as many electrons and the same conductivity or Seebeck coefficient.", "The values without an axis are for grains of all orientations side by side.", "While one sign of carrier conducts, the coefficient depends on how the relaxation time changes with energy, and not on its length. The second set of values has scattering in proportion to the density of states, which in doped crystals missed measurements by more, nearly always falling short, and sometimes had the wrong sign.", "Doping only moves the Fermi level in the static crystal's bands, which is crude at 10²¹ per cm³. Phonon drag and polarons are left out, and whether the crystal can be so doped or so heated isn't calculated.", "The remaining notes are on the crystal's structure and ground state.", "A real form can lie above another if it is made at high pressure or temperature. DFT can also misrank two forms, as r²SCAN puts rutile above anatase, and hcp Co above bcc.", "The gap in r²SCAN+rVV10 is typically 20 to 30% too narrow, by our tests."], "caution": "Some of these results are doubtful; see the notes after them.", "values": {"net_doping_per_cm3": [1e+18, 1e+19, 1e+20, 1e+21], "seebeck_coefficient_microvolt_per_K": {"300 K": [-456, -262, -98, -28], "600 K": [-548, -351, -168, -59], "900 K": [-606, -409, -220, -90]}, "seebeck_coefficient_with_scattering_by_density_of_states_microvolt_per_K": {"300 K": [-405, -214, -65, -3], "600 K": [-494, -298, -120, -7], "900 K": [-545, -348, -160, -18]}, "seebeck_coefficient_by_axis_microvolt_per_K": {"a": {"300 K": [-457, -263, -100, -23], "600 K": [-549, -352, -168, -45], "900 K": [-603, -405, -215, -68]}, "b": {"300 K": [-452, -258, -95, -26], "600 K": [-542, -345, -162, -55], "900 K": [-599, -402, -213, -87]}, "c": {"300 K": [-461, -267, -104, -42], "600 K": [-560, -363, -181, -86], "900 K": [-629, -432, -245, -126]}}, "conductivity_over_relaxation_time_1e18_per_ohm_m_s": {"300 K": [0.041, 0.4, 3.9, 30], "600 K": [0.038, 0.38, 3.7, 29], "900 K": [0.036, 0.36, 3.5, 28]}, "conductivity_over_relaxation_time_by_axis_1e18_per_ohm_m_s": {"a": {"300 K": [0.047, 0.46, 4.5, 34], "600 K": [0.045, 0.45, 4.3, 32], "900 K": [0.042, 0.42, 4.1, 30]}, "b": {"300 K": [0.056, 0.56, 5.2, 35], "600 K": [0.051, 0.51, 4.8, 34], "900 K": [0.047, 0.47, 4.5, 33]}, "c": {"300 K": [0.019, 0.19, 1.9, 20], "600 K": [0.019, 0.19, 1.9, 21], "900 K": [0.019, 0.19, 2.0, 21]}}, "fermi_level_above_the_conduction_band_bottom_eV": {"300 K": [-0.07, -0.01, 0.1, 0.4], "600 K": [-0.2, -0.08, 0.07, 0.39], "900 K": [-0.35, -0.17, 0.03, 0.37]}, "conductivity_mass_in_electron_masses": {"300 K": [0.69, 0.7, 0.73, 0.95], "600 K": [0.73, 0.74, 0.76, 0.97], "900 K": [0.78, 0.78, 0.81, 1.0]}, "seebeck_mass_in_electron_masses": {"300 K": [0.74, 0.75, 0.76, 0.94], "600 K": [0.76, 0.76, 0.78, 1.0], "900 K": [0.8, 0.8, 0.82, 1.1]}, "highest_power_factor_over_relaxation_time_1e10_W_per_m_K2_s": {"300 K": 3.9, "600 K": 11, "900 K": 23}, "doping_at_that_power_factor_per_cm3": {"300 K": 6e+19, "600 K": 2e+20, "900 K": 1e+21}, "seebeck_coefficient_at_that_power_factor_microvolt_per_K": {"300 K": -132, "600 K": -132, "900 K": -90}, "with_a_coefficient_of_at_least_100_microvolt_per_K": {"highest_power_factor_over_relaxation_time_1e10_W_per_m_K2_s": {"900 K": 22}, "doping_at_that_power_factor_per_cm3": {"900 K": 7e+20}, "seebeck_coefficient_at_that_power_factor_microvolt_per_K": {"900 K": -100}}, "gap_of_these_bands_eV": 2.05}, "structure": {"cell": {"a": 5.998, "b": 9.571, "c": 5.849}, "sites": [["Si", "4a", 0, 0, 0.25], ["Se", "8j", 0.2146, 0.1244, 0]], "relaxed_in": "r²SCAN+rVV10", "starting_structure": "a measured one from the Crystallography Open Database"}, "ground_state": {"method": "r²SCAN+rVV10", "program": "dft", "energy_above_hull_meV_per_atom": 15, "magnetic_order": "none"}, "notes_on_the_results": {"notes": ["The bands have a gap of 2.05 eV, against a gap of 2.04 eV without spin–orbit coupling.", "Within 0.3 eV of their bottom, the conduction bands have minima at the zone-boundary point k = (0, 1, 0) (one valley). Here k is in the reciprocal axes of the conventional cell. Valleys with a barrier of under 15 meV between them count as one.", "The highest power factor is sought among the dopings of 10¹⁷ to 10²¹ per cm³ that give the coefficient the carriers' own sign, and leave the Fermi level within 0.5 eV of the gap. At 900 K it is still rising at one of those limits. At 900 K its coefficient is under 100 μV/K in size, so the carriers' own conduction of heat would leave a poor thermoelectric.", "The remaining notes are on the crystal's structure and ground state.", "The crystal lies 15 meV per atom above another structure of this formula, one built by analogy with a form of SiS₂, in space group P2_1/c, whose strongest bonds, judged by their lengths, form layers."]}, "run_times": {"this_property": ["r²SCAN single point, 2 runs (6 atoms): 6 s (72 k-points) and 6 s (245 k-points) on 4 vCPUs (AMD EPYC).", "r²SCAN single point with band energies, 2 runs (6 atoms, 72 k-points): 5 s (bands at 11 k-points) and 7 s (bands at 78 k-points) on 4 vCPUs (AMD EPYC).", "r²SCAN+SOC single point with band energies, 3 runs (6 atoms, 72 k-points): from 10 s (bands at 27 k-points) to 24 s (bands at 147 k-points) on 16 vCPUs (AMD EPYC), summing to 57 s.", "BoltzTraP2, band interpolation and Boltzmann transport (6 atoms, 6 bands, 182 irreducible k-points): 8 s on 4 vCPUs (AMD EPYC).", "BoltzTraP2, band interpolation and search for valleys (6 atoms, 6 bands, 182 irreducible k-points): 3 s on 4 vCPUs (AMD EPYC).", "Together these used 18 vCPU-minutes."]}}